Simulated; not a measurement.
{"formula": "Li5CuO2S", "space_group": "P4/mmm", "property": "refractive index and optical absorption", "method": {"name": "r²SCAN by independent particles, moved to HSE06's gap, without excitons, local fields, phonons or spin–orbit coupling", "program": "dft", "known_error": "In our tests on 54 crystals with direct gaps over 1.2 eV, it missed the refractive index measured below the gap by 3% on average, while Abbe numbers were about a quarter too high, and absorption near the edge was often only half the measured."}, "notes": ["The onsets share the error of HSE06's gap. In our tests on 80 compounds of Cu or Ag, HSE06 missed the measured gap by 0.35 eV on average, and was usually too narrow.", "The remaining notes are on the crystal's structure and ground state.", "r²SCAN binds monovalent Cu in oxides too weakly against divalent Cu and the metal, by about 0.1 eV for each Cu atom in our test against measurement. So it makes Cu₂O unstable against CuO and Cu, though the real one is stable.", "r²SCAN puts Cu's and Ag's filled d levels too high, so such a compound's gap is typically 0.6 to 1.1 eV too narrow, and can close."], "structure": {"cell": {"a": 3.814, "c": 7.65}, "sites": [["Li", "1a", 0, 0, 0], ["Li", "4i", 0, 0.5, 0.222], ["Cu", "1b", 0, 0, 0.5], ["O", "2g", 0, 0, 0.2648], ["S", "1c", 0.5, 0.5, 0]], "relaxed_in": "r²SCAN", "starting_structure": "a calculated one from the Materials Project"}, "values": {"refractive_index_at_long_wavelengths": 1.89, "electronic_permittivity": 3.57, "refractive_index_at_589_nm": 1.95, "refractive_index_at_589_nm_by_polarisation": {"across c": 1.96, "along c": 1.92}, "birefringence_at_long_wavelengths": 0.029, "birefringence_at_589_nm": 0.045, "abbe_number": 20, "onset_of_direct_absorption_at_1_per_μm_eV": 4.04, "onset_above_band_gap_eV": 0.37, "onset_of_direct_absorption_at_10_per_μm_eV": 4.5, "direct_absorption_at_589_nm_per_μm": 0, "efficiency_of_an_ideal_solar_cell_0.5_μm_thick_by_direct_absorption_percent": 0.1}, "ground_state": {"method": "r²SCAN", "program": "dft", "energy_above_hull_meV_per_atom": 64, "magnetic_order": "none"}, "notes_on_the_results": {"notes": ["Every transition is moved up by 1.13 eV, which makes the least direct gap 3.76 eV, as in HSE06. The band gap in HSE06 is 3.67 eV, and without phonons nothing is absorbed between the two.", "The transition across r²SCAN's least direct gap, at X, is weak: its Kane energy 2|p|²/m is 0.11 eV, as a mean over polarisations (0.00 across c and 0.33 along c). The first transition at that point whose mean Kane energy is 1 eV or more lies 0.71 eV higher.", "Some polarisation reaches 1 per μm at 3.81 eV, and at 4.44 eV all of them do, a spread of 0.63 eV. By axis, it is first reached at 4.44 eV across c and 3.81 eV along c.", "Up to 11 eV, the mean ε₂, smoothed by 0.1 eV, has peaks of 4.9 at 4.9 eV, 3.1 at 6.0 eV, 5.6 at 8.1 eV and 5.0 at 10.2 eV."]}, "run_times": {"this_property": ["HSE06 single point with band energies (9 atoms, 72 k-points, bands at 2 k-points): 13 s on 16 vCPUs (AMD EPYC).", "r²SCAN single point with independent-particle optics (9 atoms, 144 k-points, 52 bands, k·p interpolation between the k-points): 29 s on 4 vCPUs (Intel Xeon).", "r²SCAN single point with independent-particle optics (9 atoms, 144 k-points, 1 k-point for the optics, 15 empty bands): 9 s on 4 vCPUs (Intel Xeon).", "Together these used 6.0 vCPU-minutes."]}}